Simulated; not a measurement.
{"property": "core-level binding energies and their shifts (XPS)", "surface": "bare Al(111)", "species": "What this step leaves on the surface.", "step": "Dissociative adsorption, on bare Al(111): AlHMe₂ monomer dissociates at its bond to H", "equation": "AlHMe₂ → AlMe₂* + H*", "notation": "A star marks what is bound to the surface. Me is methyl. AlHMe₂ arrives as a monomer. Such compounds can form dimers or chains, and the energies leave out what it takes to part those.", "molecules": ["AlHMe₂, hydridodimethylaluminium (DMAH)"], "structure_from": "r²SCAN+rVV10 in our DFT code relaxed it, after a search with a learned potential. In that functional the step's energy is -0.58 eV, where a negative one is downhill. That doesn't show that the step occurs, and the product may have lower forms.", "series": ["Core levels after a step on several surfaces: AlHMe₂ monomer dissociates at its bond to H, changing the surface"], "slab": "The slab was cut from the bulk crystal, with 4 atomic layers. The lowest 2 are held at the bulk's places. Here its cell has 65 Al, 7 H and 2 C in all, on 1.10 nm², which makes 0.91 of the added species per nm².", "definition": "A binding energy is the energy that takes one electron out of that atom's core shell, with the other electrons relaxed and the nuclei held, as in the main line of an X-ray photoelectron spectrum (XPS). It counts from the Fermi level. For a shift from a gas, the clean face's work function is added. A shift is this line less the other, so that a positive one is a higher binding energy. Its initial-state part is the change in the depth of the shell's Kohn–Sham level without a hole, and its final-state part is the rest, which is negative where the hole is better screened. Satellites, multiplets and vibrations are left out.", "method": "Plane-wave PAW DFT in VASP 6.6.1, in r²SCAN, RPBE and PBEsol, all on that one structure, with a cutoff of 450 eV, real-space projectors, Gaussian smearing of 0.15 eV, a Γ-centred 3×3 mesh, and the Coulomb kernel cut off across the vacuum. The PAW files are Al_GW, H and C. Each energy is the difference of two self-consistent total energies, with and without the hole (ΔSCF). The hole is spherical and has no spin, and the rest of the core is frozen. The runs have no spin. The electron goes to the Fermi level. Our own classical correction, for a charge and its mirror image with the calculated dipole, takes out the repulsion of the hole's periodic images. Charges are Bader's, from critic2, and count the hole's own. They're only a rough guide to a shift, since a hole makes its atom's basin swell, and the border between two atoms of one element moves easily. So a species' gain of Bader electrons overstates what the hole draws from the slab, most of all where its atom is bonded to the surface. A bond here is a distance within about 0.4 Å of the sum of two covalent radii. For H that is 0.3 Å, so a line's fragment may be named without an H that bridges to the surface.", "scale": "The calculation gives only differences, so each functional is made to match one measured line of each element, which no shift depends on: Al 2p3/2 at 72.7 eV from the Fermi level in aluminium (as given by Preobrajenski et al., 2021); C 1s at 290.84 eV in CH4 gas (as given by Wang and Chong, 2025).", "known_errors": "Our lab check was on faces of metals, clean and with atoms or small molecules. r²SCAN missed 19 measured shifts of the substrate's own top atoms by 0.07 eV on average, or 20% of their mean size (RPBE by 0.06 eV and PBEsol by 0.06 eV), and by 0.1 at most, and had the right sign in 15 of the 15 of 0.2 eV or more. It missed 34 binding energies by 0.20 eV on average, or 0.05% (RPBE by 0.26 eV and PBEsol by 0.27 eV), and by 0.7 at most. In a change of those from one species or surface to another it missed by 0.29 eV, or 23% of the changes' mean size. That met our own marks. It had no case like this one, with such a species on this sort of substrate, so these values' errors may be larger. On the molecules by which we chose the PAW files, r²SCAN's shifts differed on average from those of all-electron PySCF, whose whole core relaxes, by 0.15 eV for Al (6%; 6 molecules; 0.09 eV in the final-state part alone) and 0.05 eV for C (1%; 10 molecules; 0.03 eV in the final-state part alone). In tests on Al, Cu or Ru, a line moved by 0.02 eV on average and 0.07 at most with the holes twice as far apart, at the same coverage (6 holes, in PBEsol); by 0.01 eV on average and 0.02 at most with a finer k-mesh (6 holes, in PBEsol); by 0.04 eV on average and 0.14 at most with a cutoff of 600 eV and exact projectors (6 holes, in r²SCAN). At the top of a tall species the holes' distance moved one by 0.11 eV. No thicker slab of a metal was tested. No shift of a surface species from a free molecule was checked against measurements, and such a one also has the error of the face's vacuum level. The lines are for this coverage, and include the field of the species in the other cells. In three PBEsol tests outside metals, a quarter of the coverage moved a line by 0.14 to 0.37 eV, or 14 to 27% of the species' change to the vacuum level. A line also depends on its structure: bonds 0.02 Å shorter moved one molecule's Hf 4f by 0.22 eV.", "substrate": {"about": "Its own lines are of a hole in a supercell of 64 atoms of the bulk crystal, at the slab's calculated lattice. The scales' crystals have lattices of their own, so even a pure metal's line can differ a little from the one that sets its scale.", "binding_energy_eV": {"Al 2p3/2": {"r²SCAN": 72.65, "RPBE": 72.64, "PBEsol": 72.64}}, "clean_face's_work_function_eV": {"r²SCAN": 4.07, "RPBE": 3.97, "PBEsol": 4.1}, "work_function_with_the_species_in_r²SCAN_eV": 4.12}, "lines": [{"line": "Al 2p3/2", "atom": "Al1", "which_is": "Al in C2H6Al, bonded to 2 C, and to 2 Al of the surface", "atoms_like_it_with_itself": 1, "bond_lengths_ang": {"C": [1.97, 1.98], "surface Al": [2.71, 2.81]}, "height_over_the_clean_face's_outermost_heavy_atom_ang": 2.3, "binding_energy_eV": {"r²SCAN": 72.33, "RPBE": 72.38, "PBEsol": 72.41}, "shifts": [{"from": "the substrate's own line", "eV": {"r²SCAN": -0.32, "RPBE": -0.26, "PBEsol": -0.23}, "initial-state_part_in_r²SCAN_eV": -0.65, "final-state_part_in_r²SCAN_eV": 0.33}, {"from": "free AlHMe2's Al bonded to H and 2 C", "eV": {"r²SCAN": -3.4, "RPBE": -3.4, "PBEsol": -3.26}, "initial-state_part_in_r²SCAN_eV": 0.22, "final-state_part_in_r²SCAN_eV": -3.62}], "in_r²SCAN": {"bader_charge_without_and_with_the_hole_e": [1.62, 0.55], "species'_gain_of_bader_electrons_with_the_hole": 1.74, "correction_for_the_hole's_images_already_included_eV": -0.01}}, {"line": "C 1s", "atom": "C2", "which_is": "C in C2H6Al, bonded to 3 H and Al", "atoms_like_it_with_itself": 2, "bond_lengths_ang": {"H": [1.09, 1.1, 1.1], "Al": [1.97]}, "height_over_the_clean_face's_outermost_heavy_atom_ang": 3.5, "binding_energy_eV": {"r²SCAN": 283.31, "RPBE": 283.38, "PBEsol": 283.43}, "shifts": [{"from": "free AlHMe2's C bonded to 3 H and Al", "eV": {"r²SCAN": -2.27, "RPBE": -2.3, "PBEsol": -2.22}, "initial-state_part_in_r²SCAN_eV": 0.05, "final-state_part_in_r²SCAN_eV": -2.32}], "in_r²SCAN": {"bader_charge_without_and_with_the_hole_e": [-0.72, -1.36], "species'_gain_of_bader_electrons_with_the_hole": 0.8, "range_of_the_like_atoms'_initial-state_shifts_from_this_one_eV": [0.0, 0.05], "correction_for_the_hole's_images_already_included_eV": -0.11}}, {"line": "Al 2p3/2", "atom": "Al3", "which_is": "surface Al bonded to 9 Al, and to Al of the species", "atoms_like_it_with_itself": 2, "bond_lengths_ang": {"Al": "2.76 to 2.90", "species Al": [2.71]}, "height_over_the_clean_face's_outermost_heavy_atom_ang": 0.0, "binding_energy_eV": {"r²SCAN": 72.46, "RPBE": 72.51, "PBEsol": 72.53}, "shifts": [{"from": "the substrate's own line", "eV": {"r²SCAN": -0.19, "RPBE": -0.13, "PBEsol": -0.11}, "initial-state_part_in_r²SCAN_eV": -0.18, "final-state_part_in_r²SCAN_eV": -0.01}], "in_r²SCAN": {"bader_charge_without_and_with_the_hole_e": [-0.1, -1.59], "range_of_the_like_atoms'_initial-state_shifts_from_this_one_eV": [0.0, 0.25], "correction_for_the_hole's_images_already_included_eV": 0.0}}], "agreement_of_the_functionals": {"shifts_whose_sign_they_agree_on": 4, "shifts_whose_sign_they_disagree_on": 0, "their_mean_span": "0.10 eV, or 6% of the shifts' mean size"}, "clean_face's_top_atoms'_binding_energies_in_r²SCAN_eV": ["Al bonded to 9 Al, 0.0 Å deep: 72.58", "Al bonded to 12 Al, 2.3 Å deep: 72.63"], "structure": {"about": "In Å, with z along the outward normal. The atoms with lines are numbered, and the rest of the species and the slab's nearest atoms follow.", "cell_ang": [[11.281, 0.0, 0.0], [-5.641, 9.77, 0.0], [0.0, 0.0, 22.0]], "atoms": ["Al1 0.00 0.00 0.00", "C2 1.52 -0.49 1.16", "Al3 -0.23 -1.43 -2.29", "H 1.16 -1.18 1.93", "H 1.89 0.40 1.66", "H 2.36 -0.97 0.65", "C -1.54 0.77 0.96", "H -1.44 0.52 2.02", "H -1.56 1.87 0.89", "H -2.52 0.42 0.63", "Al -1.63 -3.81 -2.34", "Al 1.20 -3.82 -2.34", "Al -3.03 -1.34 -2.34", "Al 1.21 1.06 -2.31", "Al -0.22 -2.98 -4.65", "Al 2.61 -1.37 -2.37", "Al -1.61 -0.53 -4.63", "Al 1.18 -0.53 -4.64", "Al -1.62 1.12 -2.35", "H 1.21 2.82 -1.43"]}, "run_times": ["the ground state of a slab in VASP, in PBEsol and then RPBE and then r²SCAN (74 atoms): 413 s on 16 vCPUs (AMD EPYC).", "a core hole of a slab in VASP, in PBEsol and then RPBE and then r²SCAN, 3 runs (74 atoms): 425 to 639 s each on 16 vCPUs (AMD EPYC, Intel Xeon)."]}